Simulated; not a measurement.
{"formula": "Y3Pd2Ga3Ge", "space_group": "P-62m", "property": "Bader charges", "method": {"name": "r²SCAN, with Bader's analysis of the density", "program": "our DFT code", "known_error": "In our tests on over 100 crystals, our DFT code's and VASP's mean charges of an element differed by 0.01 e in the median, and by about 0.3 e at most, in perchlorates, where our DFT code's match a calculation with all the electrons."}, "notes": ["A Bader charge is not an oxidation state: in a salt it's usually smaller, and in an alloy it also counts how the atoms share the space.", "Our own script averages the atoms' charges, and gives any maximum of the density on a bond between two like atoms of a non-metal or metalloid to those atoms.", "Electrons between the atoms, as in an electride, count as an atom's unless the density has a maximum there."], "values": {"mean_charges_e": {"Y": 1.68, "Pd": -1.5, "Ga": -0.35, "Ge": -0.98}, "mean_basin_volumes_Å3": {"Y": 15.4, "Pd": 25.3, "Ga": 20.3, "Ge": 22.4}}, "structure": {"cell": {"a": 7.415, "c": 3.786}, "sites": [["Y", "3f", 0.3947, 0, 0], ["Pd", "2d", "1/3", "2/3", 0.5], ["Ga", "3g", 0.7297, 0, 0.5], ["Ge", "1a", 0, 0, 0]], "relaxed_in": "r²SCAN", "starting_structure": "a calculated one from the Open Quantum Materials Database"}, "ground_state": {"method": "r²SCAN", "program": "our DFT code", "energy_above_hull_meV_per_atom": 107, "magnetic_order": "none"}, "run_times": {"this_property": ["Our DFT code, r²SCAN single point with Bader charges (9 atoms, 637 k-points): 51 s on 4 vCPUs (Intel Xeon)."]}}